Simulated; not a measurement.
{"formula": "Ag2AlBO4", "space_group": "I-4", "property": "effective masses", "method": {"name": "r²SCAN without spin–orbit coupling or phonons, as the bare bands' conductivity masses, averaged over each edge's carriers at 300 K", "program": "The DFT code and BoltzTraP2 26.3.1"}, "notes": ["A carrier's mass is the harmonic mean over directions.", "The distance to the next band is the least at one k-point, among the states within 0.1 eV of the edge.", "Coordinates of k are in the reciprocal axes of the conventional cell.", "The remaining notes are on the crystal's structure and ground state.", "r²SCAN puts Cu's and Ag's filled d levels too high, so such a compound's gap is typically 0.8 to 1.5 eV too narrow, and can close."], "caution": "Some of these results are doubtful; see the notes after them.", "values": {"electron_mass_mₑ": 0.41, "electron_masses_by_direction_mₑ": {"in the ab plane": 0.39, "along c": 0.46}, "electron_density_of_states_mass_mₑ": 0.4, "effective_density_of_conduction_states_at_300_K_per_cm3": 6.4e+18, "conduction_bottom_at": "Γ", "distance_to_the_next_conduction_band_eV": 4.89, "hole_mass_mₑ": 5.6, "hole_masses_by_direction_mₑ": {"in the ab plane": 4.4, "along c": 12}, "hole_density_of_states_mass_mₑ": 20, "effective_density_of_valence_states_at_300_K_per_cm3": 2.3e+21, "valence_top_at": "zone-boundary point k = (0.5, 0, 0.5)", "distance_to_the_next_valence_band_eV": 0.14}, "structure": {"cell": {"a": 4.837, "c": 7.427}, "sites": [["Ag", "2a", 0, 0, 0], ["Ag", "2c", 0, 0.5, 0.25], ["Al", "2b", 0, 0, 0.5], ["B", "2d", 0, 0.5, 0.75], ["O", "8g", 0.1141, 0.2762, 0.6354]], "relaxed_in": "r²SCAN", "starting_structure": "a calculated one from the Alexandria database"}, "ground_state": {"method": "r²SCAN", "program": "dft", "energy_above_hull_meV_per_atom": 71, "magnetic_order": "none"}, "notes_on_the_results": {"notes": ["The gap of these bands, 1.33 eV, is well under HSE06's with spin–orbit coupling, 2.44, so their edges may be other states than the real ones, or have other shapes."], "on_the_method": {"known_error": "We have no test on bands as narrow as its holes', whose masses depend strongly on the functional, and whose real carriers often hop as small polarons."}}, "run_times": {"this_property": ["r²SCAN single point with band energies, 7 runs (8 atoms, 5×5×5 k-mesh): from 6 s (bands at 34 k-points) to 16 s (bands at 308 k-points) on 4 vCPUs, summing to 71 s.", "BoltzTraP2, band interpolation and Boltzmann transport (8 atoms, 3 bands, 484 irreducible k-points): 50 s on 4 vCPUs (AMD EPYC).", "Together these used 8.1 vCPU-minutes."]}}